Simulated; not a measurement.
{"material": "I4/mmm TiH₂(101) on P-6m2 NbN(10-11)", "family": "joints between two conductors", "design": {"substrate": "NbN P-6m2", "film": "TiH2", "fit": 1}, "method": "One abrupt interface between two stoichiometric slabs in vacuum, at 0 K, with the film strained to the substrate. Indices are on the axes of each space group's standard setting. Each crystal was relaxed beforehand in r²SCAN+rVV10 in VASP. The learned potential PET-MAD ranked its faces and endings, and with D3 chose the arrangement, and but for magnetic metals and some other magnets set the film's thinning and inner displacements and each slab's far face, which DFT holds as they are. r²SCAN+rVV10 in our DFT code (PAW, 480 eV, dipole correction) relaxed up to 6 Å on each side of the interface, and the same atoms of each slab alone, for up to three pairs of endings. The values are those of the pair with the highest work of separation less the cost of its two cuts, which is the potential's less what the bare slabs gain in DFT.", "check_against_measurements": {"summary": "The works were compared with published values for 30 pairs. The 6 pairs of solid elements, whose values rest on estimated surface energies, were 0.27 J/m² off (root mean square), but the 24 of a metal on a carbide, nitride or boride, mostly measured as liquid drops and then raised by 28% (the median by which the solid metals' calculated surface energies exceed their liquids' measured surface tensions), were 1.3 J/m² too high on average, and their differences hardly beat predicting none (1.15 against 1.26 J/m²). The work functions of 41 faces, nearly all of elements, were 0.31 eV off, and 0.11 eV too low on average. Works between other compounds, and the distance, are unchecked. About a fifth of the library was added after this comparison: most of its magnets, ordered alloys and semimetals, every crystal of over 24 atoms, and those with Pr, Nd or a noble gas.", "properties": {"work of separation": {"bar": "missed, with an error in a change of 1.18 J/m², against a bar of 0.45 and 1.44 for predicting no change", "least_change_taken_as_resolved": "1.45 J/m²"}, "contact potential": {"bar": "missed, with an error in a change of 0.41 eV, against a bar of 0.30 and 0.82 for predicting no change", "least_change_taken_as_resolved": "0.45 eV"}}}, "warnings": ["Nothing tests how far the two crystals would react in time, or whether this interface could be grown. Other faces, endings or oxygen contents can give very different values."], "substrate": {"formula": "NbN", "space_group": "P-6m2", "lattice_lengths_A": [2.948, 2.948, 2.873], "face": "(10-11)", "cells_in_the_ending": 1, "outer_planes_before_relaxing": "Nb, N at 0.3 Å, Nb at 1.9 Å, N at 2.2 Å", "on_the_relaxed_bare_face": "each element's outermost atom lies at a depth of 0.0 Å for Nb and 0.3 Å for N", "bare_work_function_eV": 3.63}, "film": {"formula": "TiH2", "space_group": "I4/mmm", "lattice_lengths_A": [3.194, 3.194, 4.168], "face": "(101)", "cells_in_the_ending": 1, "outer_planes_before_relaxing": "H, Ti at 0.6 Å, H at 1.3 Å, H at 2.5 Å", "on_the_relaxed_bare_face": "each element's outermost atom lies at a depth of 0.0 Å for H and 0.8 Å for Ti", "note": "The lattice lengths are the unstrained crystal's, and the bare levels the strained film's.", "bare_work_function_eV": 4.08}, "fit": "8 cells of TiH₂(101) on 6 of NbN(10-11), with [3-1-3] along [11-2-3], in 68.0 Å² and 180 atoms; the film is strained by +2.5% and −1.1% in the plane and −0.8% along its normal", "values": {"work_of_separation_J_per_m2": 3.2, "shortest_distance_across_A": 1.89, "contact_potential_eV": 0.45}, "standard_errors": {}, "definitions": {"work_of_separation_J_per_m2": "The energy to part the interface into two relaxed slabs, with the film still strained.", "shortest_distance_across_A": "The shortest distance between an atom of the substrate and one of the film.", "contact_potential_eV": "The film's work function less the substrate's, on the bare faces that join."}, "search": ["the learned potential PET-MAD, with D3's dispersion, relaxed 32 placings, and has a work of separation of 3.43 J/m² for this one", "NbN ends, before relaxing and in one cell of its face, in Nb, N at 0.3 Å, Nb at 1.9 Å, N at 2.2 Å", "TiH₂ ends, before relaxing and in one cell of its face, in H, Ti at 0.6 Å, H at 1.3 Å, H at 2.5 Å"], "other_endings": [], "bonding": "shortest distance across 1.89 Å (H–Nb, the film's atom first); contacts within 1.17 times their covalent radii and 0.7 Å of both atoms' shortest: H–Nb 10.3 per nm² at 1.89–2.21 Å, Ti–N 4.4 per nm² at 2.37–2.70 Å", "structure": {"cell_A": [[-2.948, 7.687, 0.0], [-7.37, -3.843, 0.0], [0.0, 0.0, 35.84]], "symbols": "N Nb N Nb N Nb N Nb N Nb N Nb N Nb N Nb N Nb N Nb N Nb N Nb N Nb N Nb N Nb N Nb N Nb N Nb N Nb N Nb N Nb N Nb N Nb N Nb N Nb N Nb N Nb N Nb N Nb N Nb N Nb N Nb N Nb N Nb N Nb N Nb N Nb N Nb N Nb N Nb N Nb N Nb H Ti H H Ti H H Ti H H Ti H H Ti H H Ti H H Ti H H Ti H H Ti H H Ti H H Ti H H Ti H H Ti H H Ti H H Ti H H Ti H H Ti H H Ti H H Ti H H Ti H H Ti H H Ti H H Ti H H Ti H H Ti H H Ti H H Ti H H Ti H H Ti H H Ti H H Ti H H Ti H", "substrate_atoms": 84, "positions_from_the_learned_potential_A": [[-4.42, 6.73, 6.78], [-5.89, 5.25, 7.03], [-4.42, 4.69, 8.61], [-4.42, 6.88, 8.9], [-2.95, -1.31, 10.52], [-4.42, 4.75, 10.83], [-5.9, 4.24, 12.42], [-2.95, -1.24, 12.74], [-4.42, 5.94, 14.33], [-5.9, 4.3, 14.66], [-2.95, -0.04, 16.21], [-4.42, 6.0, 16.57], [-5.85, 5.56, 18.14], [-7.41, 3.81, 18.5], [-2.95, 2.88, 6.78], [-4.42, 1.41, 7.03], [-2.95, 0.85, 8.61], [-2.95, 3.04, 8.9], [-4.42, 2.54, 10.52], [-2.95, 0.9, 10.83], [-4.42, 0.39, 12.42], [-4.42, 2.6, 12.74], [-2.95, 2.1, 14.34], [-4.42, 0.46, 14.65], [-4.42, 3.8, 16.25], [-2.95, 2.17, 16.6], [-4.45, 1.68, 18.16], [-5.93, 0.03, 18.44], [-8.84, 2.88, 6.78], [-2.94, 5.25, 7.03], [-8.84, 0.85, 8.61], [-8.84, 3.04, 8.9], [-2.95, 6.38, 10.52], [-8.84, 0.9, 10.83], [-2.95, 4.24, 12.42], [-2.95, 6.44, 12.74], [-8.85, 2.09, 14.32], [-2.95, 4.29, 14.65], [-2.95, 7.66, 16.22], [-8.85, 2.15, 16.55], [-2.94, 5.54, 18.01], [-4.48, 3.85, 18.51], [-7.37, -0.96, 6.78], [-1.47, 1.41, 7.03], [-7.37, -3.0, 8.61], [-7.37, -0.81, 8.9], [-1.47, 2.54, 10.52], [-7.37, -2.94, 10.83], [-1.47, 0.39, 12.42], [-1.47, 2.6, 12.74], [-7.37, -1.75, 14.34], [-1.47, 0.46, 14.65], [-1.48, 3.8, 16.23], [-7.37, -1.68, 16.61], [-1.47, 1.72, 18.22], [-2.93, 0.05, 18.4], [-5.9, 2.88, 6.78], [-7.36, 1.41, 7.03], [-5.9, 0.85, 8.61], [-5.89, 3.04, 8.9], [-7.37, 2.54, 10.52], [-5.9, 0.9, 10.83], [-7.37, 0.39, 12.42], [-7.37, 2.6, 12.74], [-5.9, 2.1, 14.33], [-7.37, 0.45, 14.65], [-7.37, 3.81, 16.26], [-5.9, 2.16, 16.58], [-7.4, 1.66, 18.02], [-1.54, 3.89, 18.49], [-4.42, -0.96, 6.78], [-5.89, -2.44, 7.03], [-7.37, 4.69, 8.61], [-4.42, -0.81, 8.9], [-5.9, -1.31, 10.52], [-7.37, 4.75, 10.83], [-8.84, 4.24, 12.42], [-5.9, -1.24, 12.74], [-4.42, -1.75, 14.34], [-8.84, 4.31, 14.66], [-5.9, -0.04, 16.22], [-4.41, -1.69, 16.61], [-5.87, -2.14, 18.21], [-7.37, -3.83, 18.43], [-3.85, 7.17, 29.06], [-1.21, 1.25, 28.28], [-3.56, 5.43, 27.71], [-1.22, 1.3, 26.44], [-3.57, 5.49, 25.8], [-0.95, -0.42, 25.2], [-3.56, 5.59, 23.92], [-1.0, -0.35, 23.25], [-1.3, 1.4, 22.55], [-1.03, -0.39, 21.36], [-9.55, 2.79, 20.86], [-3.62, 5.51, 20.25], [-2.93, 1.88, 29.06], [-3.24, 3.65, 28.28], [-2.64, 0.14, 27.71], [-3.25, 3.7, 26.44], [-2.65, 0.2, 25.8], [-2.98, 1.98, 25.2], [-2.69, 0.21, 23.9], [-2.98, 1.98, 23.31], [-3.29, 3.81, 22.88], [-2.97, 2.08, 21.39], [-1.35, 1.48, 20.55], [-2.77, 0.27, 20.27], [-4.95, 4.29, 29.06], [-5.27, 6.05, 28.28], [-4.67, 2.55, 27.71], [-5.28, 6.1, 26.44], [-4.68, 2.6, 25.8], [-5.0, 4.38, 25.2], [-4.67, 2.66, 23.92], [-5.01, 4.5, 23.38], [-5.35, 6.22, 22.57], [-4.96, 4.51, 21.54], [-3.22, 3.91, 21.03], [-4.68, 2.99, 20.28], [-4.03, -1.0, 29.06], [-4.34, 0.77, 28.28], [-6.7, 4.95, 27.71], [-4.35, 0.82, 26.44], [-6.7, 5.0, 25.8], [-4.08, -0.9, 25.2], [-6.73, 5.1, 23.92], [-4.11, -0.87, 23.19], [-4.4, 0.92, 22.57], [-4.15, -0.87, 21.27], [-5.36, 6.11, 20.58], [-6.93, 4.9, 20.11], [-6.06, 1.4, 29.06], [-6.37, 3.17, 28.28], [-5.78, -0.34, 27.71], [-6.38, 3.22, 26.44], [-5.78, -0.28, 25.8], [-6.11, 1.5, 25.2], [-5.79, -0.28, 23.9], [-6.07, 1.52, 23.35], [-6.44, 3.34, 22.9], [-6.01, 1.66, 21.47], [-4.41, 1.1, 20.61], [-5.83, -0.11, 20.32], [-8.09, 3.81, 29.06], [-5.45, -2.12, 28.28], [-7.8, 2.07, 27.71], [-5.46, -2.06, 26.44], [-7.81, 2.12, 25.8], [-8.13, 3.9, 25.2], [-7.78, 2.21, 23.92], [-8.18, 4.01, 23.34], [-5.56, -1.96, 22.55], [-8.17, 4.0, 21.48], [-6.37, 3.43, 21.06], [-7.75, 2.51, 20.2], [-7.16, -1.48, 29.06], [-7.48, 0.29, 28.28], [-6.88, -3.22, 27.71], [-7.49, 0.34, 26.44], [-6.89, -3.16, 25.8], [-7.21, -1.38, 25.2], [-6.95, -3.11, 23.91], [-7.24, -1.37, 23.25], [-7.52, 0.44, 22.74], [-7.27, -1.29, 21.32], [-5.63, -2.0, 20.54], [-7.08, -3.19, 20.21], [-9.19, 0.92, 29.06], [-9.5, 2.69, 28.28], [-1.54, 3.03, 27.71], [-9.51, 2.74, 26.44], [-1.54, 3.08, 25.8], [-1.87, 4.86, 25.2], [-1.55, 3.11, 23.91], [-9.21, 1.09, 23.38], [-9.58, 2.87, 22.74], [-9.15, 1.12, 21.53], [-7.46, 0.63, 20.86], [-1.55, 3.36, 20.33]], "relaxed_positions_A": [[-4.42, 6.73, 6.78], [-5.89, 5.25, 7.03], [-4.42, 4.69, 8.61], [-4.42, 6.88, 8.9], [-2.95, -1.31, 10.52], [-4.42, 4.75, 10.83], [-5.9, 4.24, 12.42], [-2.95, -1.24, 12.74], [-4.42, 5.94, 14.33], [-5.9, 4.3, 14.65], [-2.95, -0.04, 16.23], [-4.42, 5.99, 16.57], [-5.84, 5.55, 18.12], [-7.39, 3.78, 18.5], [-2.95, 2.88, 6.78], [-4.42, 1.41, 7.03], [-2.95, 0.85, 8.61], [-2.95, 3.04, 8.9], [-4.42, 2.54, 10.52], [-2.95, 0.9, 10.83], [-4.42, 0.39, 12.42], [-4.42, 2.6, 12.74], [-2.95, 2.09, 14.33], [-4.42, 0.45, 14.65], [-4.42, 3.8, 16.23], [-2.94, 2.16, 16.58], [-4.45, 1.66, 18.11], [-5.94, 0.05, 18.45], [-8.84, 2.88, 6.78], [-2.94, 5.25, 7.03], [-8.84, 0.85, 8.61], [-8.84, 3.04, 8.9], [-2.95, 6.38, 10.52], [-8.84, 0.9, 10.83], [-2.95, 4.24, 12.42], [-2.95, 6.44, 12.74], [-8.84, 2.1, 14.32], [-2.95, 4.29, 14.64], [-2.95, 7.66, 16.23], [-8.85, 2.14, 16.54], [-2.94, 5.52, 17.98], [-4.49, 3.81, 18.51], [-7.37, -0.96, 6.78], [-1.47, 1.41, 7.03], [-7.37, -3.0, 8.61], [-7.37, -0.81, 8.9], [-1.47, 2.54, 10.52], [-7.37, -2.94, 10.83], [-1.47, 0.39, 12.42], [-1.47, 2.6, 12.74], [-7.37, -1.75, 14.34], [-1.48, 0.46, 14.65], [-1.47, 3.79, 16.22], [-7.36, -1.68, 16.6], [-1.47, 1.71, 18.24], [-2.94, 0.05, 18.43], [-5.9, 2.88, 6.78], [-7.36, 1.41, 7.03], [-5.9, 0.85, 8.61], [-5.89, 3.04, 8.9], [-7.37, 2.54, 10.52], [-5.9, 0.9, 10.83], [-7.37, 0.39, 12.42], [-7.37, 2.6, 12.74], [-5.9, 2.09, 14.33], [-7.37, 0.44, 14.64], [-7.36, 3.82, 16.25], [-5.9, 2.15, 16.55], [-7.41, 1.65, 17.99], [-1.55, 3.88, 18.49], [-4.42, -0.96, 6.78], [-5.89, -2.44, 7.03], [-7.37, 4.69, 8.61], [-4.42, -0.81, 8.9], [-5.9, -1.31, 10.52], [-7.37, 4.75, 10.83], [-8.84, 4.24, 12.42], [-5.9, -1.24, 12.74], [-4.42, -1.75, 14.34], [-8.84, 4.31, 14.66], [-5.89, -0.05, 16.23], [-4.41, -1.69, 16.6], [-5.85, -2.13, 18.23], [-7.33, -3.82, 18.45], [-3.86, 7.14, 29.15], [-1.22, 1.22, 28.38], [-3.58, 5.4, 27.8], [-1.23, 1.27, 26.54], [-3.58, 5.46, 25.9], [-0.96, -0.45, 25.3], [-3.57, 5.58, 24.01], [-0.99, -0.34, 23.35], [-1.29, 1.41, 22.63], [-0.99, -0.35, 21.45], [-9.53, 2.82, 20.93], [-3.59, 5.58, 20.24], [-2.94, 1.85, 29.15], [-3.25, 3.62, 28.38], [-2.65, 0.11, 27.8], [-3.26, 3.67, 26.54], [-2.66, 0.17, 25.9], [-2.99, 1.95, 25.3], [-2.69, 0.23, 23.97], [-2.97, 2.01, 23.38], [-3.28, 3.82, 22.89], [-2.95, 2.12, 21.44], [-1.31, 1.51, 20.6], [-2.74, 0.31, 20.3], [-4.96, 4.26, 29.15], [-5.28, 6.02, 28.38], [-4.68, 2.52, 27.8], [-5.29, 6.07, 26.54], [-4.69, 2.57, 25.9], [-5.01, 4.35, 25.3], [-4.67, 2.66, 24.01], [-5.0, 4.5, 23.44], [-5.35, 6.24, 22.68], [-4.95, 4.53, 21.59], [-3.24, 3.96, 21.05], [-4.67, 2.93, 20.3], [-4.04, -1.03, 29.15], [-4.36, 0.74, 28.38], [-6.71, 4.92, 27.8], [-4.37, 0.79, 26.54], [-6.72, 4.97, 25.9], [-4.09, -0.93, 25.3], [-6.72, 5.08, 24.0], [-4.12, -0.87, 23.31], [-4.4, 0.91, 22.7], [-4.12, -0.83, 21.39], [-5.3, 6.14, 20.7], [-6.85, 4.95, 20.13], [-6.07, 1.37, 29.15], [-6.38, 3.14, 28.38], [-5.79, -0.37, 27.8], [-6.39, 3.19, 26.54], [-5.79, -0.31, 25.9], [-6.12, 1.47, 25.3], [-5.8, -0.25, 23.98], [-6.08, 1.55, 23.43], [-6.43, 3.35, 22.92], [-6.04, 1.67, 21.52], [-4.39, 1.05, 20.78], [-5.84, -0.08, 20.34], [-8.1, 3.78, 29.15], [-5.46, -2.15, 28.38], [-7.81, 2.04, 27.8], [-5.47, -2.09, 26.54], [-7.82, 2.09, 25.9], [-8.15, 3.87, 25.3], [-7.8, 2.2, 24.02], [-8.16, 4.01, 23.41], [-5.55, -1.95, 22.64], [-8.15, 4.03, 21.53], [-6.37, 3.46, 21.07], [-7.76, 2.47, 20.23], [-7.18, -1.51, 29.15], [-7.49, 0.26, 28.38], [-6.89, -3.25, 27.8], [-7.5, 0.31, 26.54], [-6.9, -3.19, 25.9], [-7.22, -1.41, 25.3], [-6.93, -3.1, 23.99], [-7.24, -1.35, 23.33], [-7.52, 0.45, 22.79], [-7.24, -1.26, 21.39], [-5.57, -1.95, 20.61], [-7.02, -3.15, 20.24], [-9.2, 0.89, 29.15], [-9.52, 2.66, 28.38], [-1.55, 3.0, 27.8], [-9.52, 2.71, 26.54], [-1.56, 3.05, 25.9], [-1.88, 4.83, 25.3], [-1.55, 3.13, 23.99], [-9.22, 1.11, 23.45], [-9.58, 2.89, 22.81], [-9.17, 1.15, 21.6], [-7.49, 0.64, 20.91], [-1.57, 3.37, 20.34]], "largest_force_eV_per_A": 0.016}, "run_times": ["structure search with the learned potential PET-MAD and D3 (180 atoms): 329 s on 16 vCPUs (AMD EPYC).", "r²SCAN+rVV10 relaxation of a slab in our DFT code, 3 runs (84 to 180 atoms): 31 to 455 s each on 16 vCPUs (AMD EPYC, Intel Xeon).", "r²SCAN+rVV10 single point of a slab in our DFT code, 3 runs (84 to 180 atoms): 69 to 308 s each on 16 vCPUs (Intel Xeon)."]}